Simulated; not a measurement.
{"material": "rutile TiO₂ with 1 Al for Ti and 1 F for O in 8 formula units, in the lowest arrangement found, as a (110) film at +2% biaxial strain", "wanted": "its permittivity, soft modes and gap, as a capacitor's dielectric", "series": ["rutile TiO₂ with 1 Al for Ti in 8 formula units, made neutral, in the lowest arrangement found, as a (110) film at +2% biaxial strain: what makes it neutral changes", "rutile TiO₂ with 1 Al for Ti and 1 F for O in 8 formula units, in the lowest arrangement found, as a (110) film under biaxial strain: the strain changes", "rutile TiO₂ with 1 Al for Ti and 1 F for O in 8 formula units, in the lowest arrangement found, as a (hkl) film at +2% biaxial strain: the film's plane changes"], "method": "Plane-wave PAW DFT in VASP 6.6.1 (a patched build, r10), at 0 K and without spin, in a neutral periodic cell, Ti₇AlO₁₅F. It has a cutoff of 600 eV, mostly the GW potentials, a correction for Pulay stress, and 16 k-points, moved a quarter of a step off Γ. The learned potential PET-MAD relaxed all 5 distinct arrangements of the added and missing atoms, and the film keeps the stress-free cell's. It then searched for distortions from 33 shaken starts, and PBEsol relaxed its lowest 2 minima and went on from the lowest. The arrangements had two searches, of which the second and longer favoured symmetric ones, and replaced the first only if PBEsol put it 3 meV per formula unit lower. Each functional relaxed the atoms and the lattice itself, and went on downhill wherever a vibration at Γ was unstable, alone or with a strain, whose stiffness was taken from the learned potential. So only distortions with this cell's period were tried. The film is a bulk cell with no surfaces, which can stretch and shear out of its plane. Its strain is counted from the stress-free cell's lattice in the same functional, with the shear that its dopants' order gives it, and is positive in tension. Force constants are by central differences: along all 69 directions in PBEsol, and along the soft and polar ones (12 in r²SCAN+rVV10 and 13 in the LDA) in the others, with PBEsol's between the rest. Optical permittivities and Born charges are by perturbation theory, which VASP doesn't have for meta-GGAs. So each permittivity that is labelled r²SCAN+rVV10 has that functional's structure and forces, but PBEsol's optical part and Born charges on that structure. For fields of 1 MV/cm, the atoms are relaxed at fixed strain under the field's forces on their zero-field Born charges, with the symmetry that the field leaves. Gaps are on a finer mesh through Γ. A hybrid's is for the r²SCAN+rVV10 structure, as PBEsol's gap there plus the hybrid's change from it on a coarse mesh. The dielectric-dependent hybrid is PBE0 with its share of exact exchange set to 1 over PBEsol's mean optical permittivity there.", "definitions": "Permittivities are relative and at fixed strain, for one domain with classical ions at 0 K, and have no part from moving walls, hopping defects or carriers. a, b and c are the conventional axes of the ideal rutile structure, as this cell deforms them. Where it shears them, values along a, b and c are along the three perpendicular directions that lie nearest to them. A mean is a third of the trace. A numerical range is for every force constant being 0.1 eV/Å² stiffer or softer, and a permittivity is given as over a value where a direction that carries a dipole is too flat to resolve. The permittivity between two fields is the change in electric displacement over the change in field, each applied to the relaxed cell. An axis's soft mode is the lowest transverse vibration that gives at least a tenth of the ions' permittivity along it, or else the one that gives most. Where several give about a tenth, a slight change in the forces can change which that is. Even with no strain, a film's plane can split equal vibrations, and so their share. A negative frequency is an imaginary one. A polar distortion is one that allows a polarisation which the ions on their ideal sites wouldn't, and may be only a dopant's off-centring. Shifts are from the nearest ideal sites, less the anions' mean shift. Their polarisation has no part from the electrons, and includes that of the atoms that move around a dopant or vacancy, which isn't ferroelectricity. Space groups hold within 0.012 Å, and coordinations are Hoppe's effective ones. A cell's framework is the bonds of the cations on Ti's sites, up to 1.3 times each one's mean length. The cell counts as its phase while it keeps most of the ideal framework's bonds, gains few others, and keeps roughly its shape, so it may be tilted, distorted, or rebuilt around a dopant.", "known_errors": ["Against measurements, where the first method is judged by marks that were set beforehand. In these checks alone, a cell with any polar distortion counts as having a 1/ε of 0, since none of the measured crystals is ferroelectric.", "1/ε of rutile, anatase, SnO₂ and GeO₂ at room temperature, in r²SCAN+rVV10, PBEsol and the LDA: 7 values are off by a mean 27%, 31% and 21%, or with signs −23%, −31% and −19% (mark 20%). That misses.", "1/ε of rutile, titanates and BaZrO₃ under 50 K, in r²SCAN+rVV10, PBEsol and the LDA: 6 values are off by a mean 32%, 49% and 31%, or with signs −27%, −49% and −2.7% (mark 20%). That misses.", "1/ε between undoped oxides or their axes, in r²SCAN+rVV10, PBEsol and the LDA: 20 changes are off by 23%, 24% and 26% of their mean size (mark 50%); the sign is right in 20, 20 and 20 of 20 (mark 80%). That passes. Scored again afterwards, with each polar cell's own permittivity: 20 changes are off by 24%, 26% and 26% of their mean size; the sign is right in 20, 19 and 20 of 20.", "1/ε with doping or alloying, in rutile, perovskites and MgO, where Al in rutile has only a sign, in r²SCAN+rVV10, PBEsol and the LDA: 7 changes are off by 132%, 122% and 136% of their mean size (mark 50%); the sign is right in 8, 5 and 7 of 10 (mark 80%). That misses. Scored again afterwards, with each polar cell's own permittivity: 7 changes are off by 62%, 72% and 63% of their mean size; the sign is right in 8, 6 and 7 of 10.", "Anatase's soft mode under strain, with no measurement on strained rutile, in r²SCAN+rVV10, PBEsol and the LDA: 3 changes are off by 113%, 121% and 62% of their mean size (mark 50%); the sign is right in 3, 3 and 3 of 3 (mark 100%). That misses.", "SrTiO₃'s permittivity between ±1 MV/cm at room temperature, from a fit that is probably extrapolated, and which of two directions in rutile a field lowers more, in r²SCAN+rVV10, PBEsol and the LDA: 1 value is off by 39%, 54% and 17%, or with signs 39%, 54% and 17% (mark 30%); the sign is right in 1, 1 and 1 of 1 (mark 100%). That misses.", "Undoped oxides' soft modes at room temperature, in r²SCAN+rVV10, PBEsol and the LDA: 11 values are off by a mean 17%, 27% and 15%, or with signs −14%, −27% and −9% (mark 15%). That misses.", "Lattice constants from rutile to RuO₂, IrO₂ and SnO₂, in r²SCAN+rVV10, PBEsol and the LDA: 6 changes are off by 10%, 17% and 16% of their mean size (mark 20%); the sign is right in 6, 6 and 6 of 6 (mark 100%). That passes.", "Undoped oxides' lattice constants at room temperature, in r²SCAN+rVV10, PBEsol and the LDA: 12 values are off by a mean 0.2%, 0.3% and 1.2%, or with signs −0.2%, −0.3% and −1.2% (mark 0.5%). That passes.", "Undoped oxides' optical permittivity, which for the first method is PBEsol's on its structure, in r²SCAN+rVV10, PBEsol and the LDA: 7 values are off by a mean 15%, 16% and 15%, or with signs 15%, 16% and 15% (mark 10%). That misses.", "Undoped oxides' gaps, mostly optical ones, in HSE06, the dielectric-dependent hybrid, r²SCAN+rVV10, PBEsol and the LDA: 18 values are off by a mean 8%, 6%, 29%, 42% and 40%, or with signs −2.6%, 3.0%, −29%, −42% and −40% (mark 10%); 11 changes are off by 38%, 20%, 38%, 48% and 43% of their mean size (mark 50%); the sign is right in 10, 11, 10, 9 and 10 of 11 (mark 80%). That passes.", "Undoped rutile TiO₂ is much too soft here. Its permittivity in r²SCAN+rVV10 is about 270 along a and 440 along c, against a measured 90 and 167 at room temperature, and 115 and 251 at 4 K (Samara and Peercy). So it probably turns polar too readily with strain or dopants. In PBEsol even the stress-free crystal distorts, by its vibration at (½, ½, ¼), which the real one doesn't.", "A ferroelectric cell's permittivity is that of one frozen domain. So a dopant or strain that makes it more polar can lower it here, and yet raise it at room temperature, by bringing the Curie point nearer. No such permittivity has a check against measurements.", "A finer k-mesh moved a soft mode's force constant by up to 0.1 eV/Å² in rutile, anatase and SrTiO₃, which is about 3% of a permittivity of 100, and 30% of one of 1,000. Equivalent axes can differ by as much. Four cases were repeated whole on finer meshes, which moved their gaps by under 1%.", "In the first 63 repeats in Quantum ESPRESSO, with other potentials, PBEsol's 1/ε differed by a median 3%. Soft crystals differed more: KTaO₃'s permittivity was about 330 here and 2,500 there, and BaO's 109 and 75.", "A doped cell is one arrangement, and not an average over them. So the arrangement, and the cell's shape, can decide the sign of a change, and of a trend with the share.", "The learned potential slightly favours polar forms. Of the first 135 cells that were searched again from another seed, two ended lower, by 1 and 4 meV per formula unit. "], "doubts": ["Some of these results are doubtful; see the notes after them."], "static_permittivity_normal_to_the_film": {"r²SCAN+rVV10": 72.6, "PBEsol": 76.3, "LDA": 71.7}, "static_permittivity_along_a_b_c": {"r²SCAN+rVV10": [131, 131, 148], "PBEsol": [136, 130, 125], "LDA": [166, 176, 185]}, "mean_static_permittivity": {"r²SCAN+rVV10": 137, "PBEsol": 130, "LDA": 176}, "principal_static_permittivities": {"r²SCAN+rVV10": [70.4, 134, 205], "PBEsol": [72.3, 113, 206], "LDA": [69.7, 164, 293]}, "optical_permittivity_along_a_b_c": {"PBEsol on the r²SCAN+rVV10 structure": [6.22, 6.22, 7.18], "PBEsol": [6.14, 6.13, 7.05], "LDA": [6.31, 6.32, 7.29]}, "normal to the film": {"static_permittivity's_numerical_range": {"r²SCAN+rVV10": [69.8, 75.8], "PBEsol": [72.8, 80.4], "LDA": [68.9, 74.9]}, "permittivity_between_fields_of_±1_MV_per_cm": {"r²SCAN+rVV10": 76.3, "PBEsol": 84.2, "LDA": 71.5}, "polarisation_gained_in_each_field_uC_per_cm2": {"r²SCAN+rVV10": [7.76, 5.58], "PBEsol": [9.05, 5.68], "LDA": [6.89, 5.6]}, "energy_stored_in_each_field_J_per_cm3": {"r²SCAN+rVV10": [4.07, 2.67], "PBEsol": [4.86, 2.71], "LDA": [3.51, 2.69]}}, "soft_mode_along_a_b_c_per_cm": {"r²SCAN+rVV10": [64, 64, 64], "PBEsol": [62, 62, 62], "LDA": [54, 54, 54]}, "its_share_of_the_ions'_permittivity": {"r²SCAN+rVV10": [0.13, 0.22, 0.47], "PBEsol": [0.2, 0.27, 0.44], "LDA": [0.41, 0.49, 0.37]}, "the_cell's_lowest_and_highest_optical_vibration_per_cm": {"PBEsol": [62, 792]}, "gap_eV": {"r²SCAN+rVV10": 2.47, "PBEsol": 2.13, "LDA": 2.07, "HSE06": 3.67, "dielectric-dependent hybrid": 3.5}, "dielectric-dependent_hybrid's_share_of_exact_exchange": 0.153, "space_group": {"r²SCAN+rVV10": "P1, with a polar distortion", "PBEsol": "P1, with a polar distortion", "LDA": "P1, with a polar distortion"}, "a_b_c_A": {"r²SCAN+rVV10": [4.594, 4.59, 3.002], "PBEsol": [4.603, 4.6, 2.993], "LDA": [4.561, 4.557, 2.973]}, "angles_deg": {"r²SCAN+rVV10": [89.9, 89.9, 90.9], "PBEsol": [89.9, 89.9, 90.8], "LDA": [89.9, 89.9, 91.0]}, "volume_per_formula_unit_A3": {"r²SCAN+rVV10": 31.65, "PBEsol": 31.68, "LDA": 30.89}, "mean_polar_shift_of_Ti_along_a_b_c_A": {"r²SCAN+rVV10": [-0.011, 0.001, -0.009], "PBEsol": [-0.014, 0.001, 0.002], "LDA": [-0.007, 0.0, -0.006]}, "polarisation_of_the_ions'_shifts_by_formal_charges_uC_per_cm2": {"r²SCAN+rVV10": 2.2, "PBEsol": 3.2, "LDA": 1.6}, "as_a_film": {"normal_along_a_b_c": [0.71, 0.71, 0.0], "mean_stress_in_the_plane_GPa": {"r²SCAN+rVV10": 8.9, "PBEsol": 7.9, "LDA": 9.5}, "energy_over_the_stress-free_cell_meV_per_formula_unit": {"r²SCAN+rVV10": 39.4, "PBEsol": 34.8, "LDA": 40.8}}, "what_explains_them_in_r²SCAN+rVV10": {"by_element": {"Al": {"mean_bond_A": 1.92, "shortest_bond_A": 1.893, "coordination": 5.9, "largest_shift_A": 0.04, "mean_PBEsol_born_charge_along_a_b_c_e": [3.6, 3.56, 3.9]}, "Ti": {"mean_bond_A": 1.95, "shortest_bond_A": 1.801, "coordination": 5.5, "largest_shift_A": 0.21, "mean_PBEsol_born_charge_along_a_b_c_e": [5.65, 5.64, 6.63]}, "O": {"largest_shift_A": 0.09, "mean_PBEsol_born_charge_along_a_b_c_e": [-2.77, -2.76, -3.24]}, "F": {"largest_shift_A": 0.11, "mean_PBEsol_born_charge_along_a_b_c_e": [-1.59, -1.59, -1.68]}}, "framework's_bonds": {"ideal": 48, "lost": 0, "new": 0}, "valence_edge": {"over_the_mean_potential_at_the_oxygen_cores_eV": 122.67, "elements'_shares": {"O": 0.97}}, "conduction_edge": {"over_the_mean_potential_at_the_oxygen_cores_eV": 125.14, "elements'_shares": {"Ti": 0.96}}}, "changes": {"from": "rutile TiO₂ with 1 Al for Ti and 1 F for O in 8 formula units, in the lowest arrangement found, as a (110) film at 0% biaxial strain", "1000 over the static permittivity normal to the film": {"r²SCAN+rVV10": 1.8, "PBEsol": 1.6, "LDA": 4.2, "methods_agree_on_the_sign": "yes"}, "1000 over the mean static permittivity": {"r²SCAN+rVV10": -3.8, "PBEsol": -1.2, "LDA": -4.8, "methods_agree_on_the_sign": "yes"}, "the permittivity between fields of ±1 MV/cm normal to the film": {"r²SCAN+rVV10": -53.7, "PBEsol": -63.8, "LDA": -40.5, "methods_agree_on_the_sign": "yes"}, "the gap, in eV": {"r²SCAN+rVV10": 0.04, "PBEsol": 0.06, "LDA": 0.03, "HSE06": 0.02, "dielectric-dependent hybrid": 0.05, "methods_agree_on_the_sign": "too close to tell"}}, "r²SCAN+rVV10_structure": {"cell_A": [[4.56, 4.553, 0.011], [4.627, -4.627, 0.0], [-4.596, 0.034, -6.009]], "fractional_positions": {"Al": "0.3699 0.8720 0.7437", "Ti": "0.1262 0.6523 0.2678; 0.8911 0.3782 0.7714; 0.2346 0.2685 0.4913; 0.6197 0.1222 0.2738; 0.0247 0.9926 0.9870; 0.7367 0.7335 0.4875; 0.4919 0.4761 0.9803", "O": "0.3773 0.1772 0.7540; 0.3740 0.5711 0.7479; 0.0581 0.7537 0.5050; 0.4465 0.7541 0.5068; 0.1214 0.3180 0.2462; 0.1215 0.9317 0.2459; 0.1978 0.5037 0.0037; 0.8793 0.0744 0.7549; 0.8775 0.6815 0.7514; 0.5525 0.2494 0.5015; 0.9418 0.2506 0.5000; 0.6252 0.4274 0.2490; 0.3125 0.9946 0.9920; 0.6275 0.8251 0.2545; 0.8072 0.5034 0.0029", "F": "0.6852 0.9886 0.9816"}}, "notes_on_the_results": {"doubts": ["In r²SCAN+rVV10, PBEsol and the LDA the cell is polar, so its permittivity may be a frozen ferroelectric's, and far from that at room temperature."]}, "run_times": ["a search with the learned potential PET-MAD, 2 runs (24 atoms): 149 to 152 s each on 16 vCPUs (AMD EPYC).", "a search with the learned potential PET-MAD (24 atoms): 161 s on 32 vCPUs (AMD EPYC).", "PBEsol relaxation in VASP, 8 runs (24 atoms): 234 to 572 s each on 16 vCPUs (AMD EPYC, Intel Xeon).", "PBEsol forces on displaced atoms in VASP, 20 runs (24 atoms): 617 to 1,217 s each on 16 vCPUs (AMD EPYC, Intel Xeon).", "r²SCAN+rVV10 relaxation in VASP, 3 runs (24 atoms): 905 to 1,222 s each on 16 vCPUs (AMD EPYC).", "PBEsol permittivity and Born charges by perturbation theory in VASP, 3 runs (24 atoms): 864 to 1,471 s each on 16 vCPUs (AMD EPYC).", "r²SCAN+rVV10 forces on displaced atoms in VASP, 12 runs (24 atoms): 572 to 1,253 s each on 16 vCPUs (AMD EPYC, Intel Xeon).", "r²SCAN+rVV10 relaxation under constant forces in VASP, 3 runs (24 atoms): 683 to 1,497 s each on 16 vCPUs (AMD EPYC).", "r²SCAN+rVV10 levels on a fine mesh in VASP (24 atoms): 423 s on 16 vCPUs (Intel Xeon).", "PBEsol relaxation under constant forces in VASP, 2 runs (24 atoms): 321 to 326 s each on 16 vCPUs (AMD EPYC).", "PBEsol levels on a fine mesh in VASP, 3 runs (24 atoms): 286 to 308 s each on 16 vCPUs (AMD EPYC).", "LDA relaxation in VASP, 2 runs (24 atoms): 398 to 413 s each on 16 vCPUs (AMD EPYC).", "LDA forces on displaced atoms in VASP, 6 runs (24 atoms): 154 to 715 s each on 16 vCPUs (AMD EPYC, Intel Xeon).", "LDA permittivity and Born charges by perturbation theory in VASP (24 atoms): 820 s on 16 vCPUs (AMD EPYC).", "LDA relaxation under constant forces in VASP, 2 runs (24 atoms): 237 to 246 s each on 16 vCPUs (AMD EPYC).", "LDA levels on a fine mesh in VASP (24 atoms): 147 s on 16 vCPUs (Intel Xeon).", "HSE06 single point in VASP, 2 runs (24 atoms): 399 to 801 s each on 32 vCPUs (AMD EPYC, Intel Xeon).", "dielectric-dependent hybrid single point in VASP (24 atoms): 637 s on 32 vCPUs (AMD EPYC)."]}